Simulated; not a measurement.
{"formula": "Mn(NH3)2F2", "space_group": "C2/m", "property": "Bader charges", "method": {"name": "r²SCAN+U+rVV10 (U = 1.7 eV on Mn), with Bader's analysis of the density", "program": "our DFT code", "known_error": "In our tests on over 100 crystals, our DFT code's and VASP's mean charges of an element differed by 0.01 e in the median, and by about 0.3 e at most, in perchlorates, where our DFT code's match a calculation with all the electrons."}, "notes": ["A Bader charge is not an oxidation state: in a salt it's usually smaller, and in an alloy it also counts how the atoms share the space.", "Our own script averages the atoms' charges, and gives any maximum of the density on a bond between two like atoms of a non-metal or metalloid to those atoms.", "The remaining notes are on the crystal's structure and ground state.", "In our tests on oxides of divalent Mn or Ni, the gap in r²SCAN with a U was mostly too narrow, by up to 1.8 eV.", "r²SCAN+U+rVV10 can choose the wrong magnetic order, or give one to a crystal that really has none."], "values": {"mean_charges_e": {"Mn": 1.58, "N": -1.24, "H": 0.43, "F": -0.84}, "mean_basin_volumes_Å3": {"Mn": 10.4, "N": 15.4, "H": 3.0, "F": 15.1}}, "structure": {"cell": {"a": 7.787, "b": 7.002, "c": 3.332, "beta": 99.67}, "sites": [["Mn", "2a", 0, 0, 0], ["N", "4i", 0.289, 0, 0.0699], ["H", "4i", 0.316, 0, 0.7826], ["H", "8j", 0.1479, 0.3831, 0.7912], ["F", "4h", 0, 0.1979, 0.5]], "relaxed_in": "r²SCAN+U+rVV10 (U = 1.7 eV on Mn)", "starting_structure": "a guess, made by putting other elements into another crystal's structure, and relaxing or resizing it with learned potentials"}, "ground_state": {"method": "r²SCAN+U+rVV10", "program": "our DFT code", "energy_above_hull_meV_per_atom": 0, "magnetic_order": "antiferromagnetic"}, "run_times": {"this_property": ["Our DFT code, r²SCAN+U+rVV10 single point with Bader charges (22 atoms, 216 k-points, spin-polarised): 17 s on 16 vCPUs (Intel Xeon)."]}}